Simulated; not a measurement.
{"formula": "Pb3Zn3WO6(PO4)2", "space_group": "P321", "property": "electronic permittivity and Born charges", "method": {"name": "HSE06 perturbation theory, with the ions held, on the structure from r²SCAN", "program": "dft", "known_error": "In our tests of HSE06 on 19 crystals without moments, the electronic permittivity was typically 2% from the measured one, and at worst 35% too low."}, "notes": ["The indices and the reflectance, at normal incidence, hold well below the gap and above the vibrations, and the polarisability is by Clausius and Mossotti's relation. A single permittivity is a mean over directions, and the single index and the reflectance follow from the mean electronic permittivity. The principal indices are listed lowest first, and the birefringence is their spread.", "Tensors have x along a and y in the plane of a and b, and a Born tensor is that of the atom at its site's listed position, with a row for each direction of the field. An element's sites are numbered in the structure's order.", "The structure's stability wasn't tested in HSE06.", "The values leave out spin–orbit coupling.", "The remaining notes are on the crystal's structure and ground state.", "In a wide-gap oxide of Ti, V, Nb, Ta, Mo or W, the gap in r²SCAN is typically 0 to 15% below the measured edge of absorption, by our tests.", "With spin–orbit coupling a gap in r²SCAN is usually too narrow, so it needn't be nearer the real one than the gap without."], "values": {"electronic_permittivity": 3.79, "refractive_index": 1.95, "principal_refractive_indices": [1.919, 1.962, 1.962], "birefringence": 0.043, "reflectance_below_the_gap": 0.103, "electronic_polarisability_Å3_per_formula_unit": 36.4, "electronic_permittivity_tensor": [[3.85, 0, 0], [0, 3.85, 0], [0, 0, 3.68]], "born_charges_e": [{"site": "Pb", "mean": 3.18, "tensor": [[3.89, 0, 0], [0, 3.11, 0.34], [0, 0.25, 2.56]]}, {"site": "Zn", "mean": 2.38, "tensor": [[2.39, 0, 0], [0, 1.98, -0.24], [0, 0.13, 2.77]]}, {"site": "W", "mean": 7.11, "tensor": [[7.43, 0, 0], [0, 7.43, 0], [0, 0, 6.46]]}, {"site": "P", "mean": 3.63, "tensor": [[3.39, -0.06, 0], [0.06, 3.39, 0], [0, 0, 4.11]]}, {"site": "O1", "mean": -1.98, "tensor": [[-1.59, 0.18, 0], [-0.18, -1.59, 0], [0, 0, -2.76]]}, {"site": "O2", "mean": -2.43, "tensor": [[-1.7, 0.57, -0.36], [0.43, -3.22, -0.88], [-0.46, -0.78, -2.37]]}, {"site": "O3", "mean": -2.08, "tensor": [[-2.59, 0.42, 0.23], [0.26, -1.85, -0.08], [0.24, -0.19, -1.81]]}]}, "structure": {"cell": {"a": 8.413, "c": 5.159}, "sites": [["Pb", "3e", 0.4042, 0, 0], ["Zn", "3f", 0.7481, 0, 0.5], ["W", "1a", 0, 0, 0], ["P", "2d", "1/3", "2/3", 0.5523], ["O", "2d", "1/3", "2/3", 0.2574], ["O", "6g", 0.0901, 0.2145, 0.2143], ["O", "6g", 0.1963, 0.7207, 0.6683]], "relaxed_in": "r²SCAN", "starting_structure": "a measured one from the Crystallography Open Database"}, "ground_state": {"method": "r²SCAN", "program": "dft", "energy_above_hull_meV_per_atom": 0, "magnetic_order": "none"}, "run_times": {"this_property": ["HSE06 single point (23 atoms, 9 k-points): 16 s on 16 vCPUs (AMD EPYC).", "HSE06 DFPT permittivity and Born charges with their ground state (23 atoms, 9 k-points, further k-points of its own for the field's response): 63 s on 16 vCPUs (AMD EPYC).", "Together these used 21 vCPU-minutes."]}}